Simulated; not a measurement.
{"formula": "VMn2Zn", "space_group": "P4/mmm", "property": "magnetic moments under pressure", "method": {"name": "r²SCAN, from cells of slightly less and more volume with the shape and atoms relaxed, at 0 K", "program": "dft", "known_error": "In our tests of r²SCAN on three strongly magnetic metals, the net moment's fall with pressure was within 12% of the measured one in two of them, but three times too small in YFe₂, and in 29 crystals whose d ln m/d ln V was 1 or more, another meta-GGA found no magnetic order in half, and typically differed by a factor of two in the rest."}, "notes": ["r²SCAN can give V, Cr or Mn moments that are too large, or that the real metal lacks, and may then make it far too soft. In one test, on ten metals in which a third or more of the atoms were of those elements and had at least 1 μB, three bulk moduli were 24 to 43% below the measured ones, and the rest within 18%.", "The remaining notes are on the crystal's structure and ground state.", "r²SCAN can give a metal moments that are too large, or that the real one lacks, and can choose the wrong order.", "r²SCAN's large moments on Mn made several metals' volumes over 5% too large in our tests."], "structure": {"cell": {"a": 3.136, "c": 5.72}, "sites": [["V", "1a", 0, 0, 0], ["Mn", "2h", 0.5, 0.5, 0.2457], ["Zn", "1b", 0, 0, 0.5]], "relaxed_in": "r²SCAN", "starting_structure": "a calculated one from the Alexandria database"}, "values": {"log_moment_slope_with_log_volume": 0.79, "hydrostatic_bulk_modulus_GPa": 101}, "ground_state": {"method": "r²SCAN", "program": "dft", "energy_above_hull_meV_per_atom": 0, "magnetic_order": "antiferromagnetic"}, "notes_on_the_results": {"notes": ["With 2% less and more volume (steps of 0.02 in ln V), and the shape and atoms relaxed, in the same magnetic order, the pressure changes by +2.11 and −1.93 GPa, which is a bulk modulus of 101 GPa. Each 1% of volume changes a by 0.34% and c by 0.33%.", "The integral of the spin density's size, which is 2.51 μB per atom, changes by −1.61% when squeezed and by +1.56% when stretched, so d ln m/d ln V is 0.79."]}, "run_times": {"this_property": ["r²SCAN relaxation in a fixed cell, 5 runs (8 atoms, 726 k-points, spin-polarised): from 10 s to 20 s (both of those: 1 step) on 16 vCPUs (Intel Xeon), summing to 68 s."]}}